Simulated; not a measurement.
{"formula": "Ti2ZnC", "space_group": "P6_3/mmc", "property": "optical response and colour of a metal", "method": {"name": "r²SCAN", "program": "dft", "known_error": "In our tests on 21 metals, its reflectance near 633 nm missed the measured one by 4 percentage points in the median, but by 19 to 28 in copper, TiN and AuAl₂, and in an earlier test by 38 in VN."}, "notes": ["The spectrum is that of independent particles, without local fields or spin–orbit coupling. The free electrons' damping isn't calculated, but taken as 0.1 eV. The transitions between bands are smeared by 0.1 eV, and their lifetimes, which would smooth peaks and dips, are left out.", "A reflectance is a flat surface's at normal incidence, and the colour is that of its mirror reflection in daylight. They and ε are means over polarisations. The film is free-standing and has that mean ε, and the sunlight is AM1.5G. The sphere is far smaller than the wavelength, and a value for a range is a mean over photon energy. The dip is the lowest clear local minimum from 390 to 750 nm, and its place is only rough.", "The lowest plasmon is taken as the first energy at which ε₁ rises through zero with an ε₂ under 2, or under 5 if that zero is sharp. The strongest peak of energy loss can lie far higher. Over 8 eV ε₁ often grazes zero, so the plasmon can be many eV wide, and another zero could have counted. Its energy hasn't been tested against measurement."], "caution": "The crystal's structure or ground state is in some doubt; see the notes after the results.", "structure": {"cell": {"a": 3.042, "c": 13.662}, "sites": [["Ti", "4f", "1/3", "2/3", 0.5846], ["Zn", "2c", "1/3", "2/3", 0.25], ["C", "2a", 0, 0, 0]], "relaxed_in": "r²SCAN", "starting_structure": "a calculated one from the Open Quantum Materials Database"}, "values": {"unscreened_plasma_energy_of_free_electrons_eV": 4.21, "least_unscreened_plasma_energy_over_polarisations_eV": 2.12, "polarisation_of_plasmon_and_onset": "across c", "lowest_plasmon_eV": 13.58, "interband_onset_eV": null, "reflectance_percent": {"450 nm": 50, "550 nm": 37, "633 nm": 41, "650 nm": 42}, "permittivity_at_633_nm": {"ε1": 2.9, "ε2": 12}, "dip_in_reflectance": {"wavelength_nm": 520, "reflectance_percent": 35}, "interband_ε2": {"0.5 eV": 47, "0.75 eV": 43, "1 eV": 26, "1.25 eV": 17, "1.5 eV": 16, "2 eV": 12, "3 eV": 13, "5 eV": 9.8}, "colour_CIELAB": {"L*": 69, "a*": 10, "b*": -10, "C*": 14}, "sunlight_absorbed_by_an_opaque_piece_percent": 47, "daylight_through_a_10_nm_film_percent": 38, "width_of_hyperbolic_range_eV": 0.0, "absorption_of_a_small_sphere_in_water_um2_per_um3": {"400 to 700 nm": 15, "700 to 1350 nm": 7.7}, "mean_interband_ε2_from_800_to_2500_nm": 29}, "ground_state": {"method": "r²SCAN", "program": "dft", "energy_above_hull_meV_per_atom": 62, "magnetic_order": "none"}, "notes_on_the_results": {"notes": ["The free electrons' plasma energy is 4.21 eV (4.9 across c and 2.1 along c). The plasmon is given for light polarised across c, where the crystal conducts best. That polarisation's ε₁ first rises through zero at 1.50 eV, but with an ε₂ of 13 that is too damped to count as a plasmon. The lowest zero that is sharp, or has little loss, is the plasmon at 13.58 eV.", "Up to 8 eV, the mean ε₂ of the transitions between bands has local peaks of 19 at 2.7 eV, 13 at 4.4 eV and 13 at 5.6 eV. For light polarised across c, the ε₂ of the transitions between bands is already over 1 at 0.3 eV, the lowest energy that is looked at, so no onset is given. A clear window, in which it stays under 1 just above the plasmon, is looked for only where the plasmon lies under 5 eV.", "At 633 nm, depending on the polarisation, it reflects 43% across c and 37% along c, a contrast of 5 points by the unrounded values.", "Between 0.5 and 5 eV, a small sphere of it in water absorbs with its most prominent peak at 4.80 eV, where its cross-section for each volume is 55 μm² per μm³ and ε is −1.7 + 7.0i for the polarisation that absorbs most. The sphere's plasmon needs ε₁ near −3.5 and a small ε₂.", "From 4.27 eV to 5.05 eV, ε₁ is negative for one polarisation and positive for another, and that is the widest of several such stretches. But to count as hyperbolic it has to be larger in size than ε₂ in both, and no such range is 0.05 eV wide. Within that stretch it comes nearest at 4.52 eV, where ε is −3.7 + 9.2i across c and 5.4 + 12i along c.", "The remaining notes are on the crystal's structure and ground state.", "Another structure of this formula, one from Alexandria in space group R-3m, lies 28 meV per atom below the crystal."]}, "run_times": {"this_property": ["r²SCAN single point with independent-particle optics (8 atoms, 784 k-points, 55 empty bands): 3.7 min on 4 vCPUs (AMD EPYC)."]}}